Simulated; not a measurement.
{"formula": "SnO2", "space_group": "Pbcn", "property": "effective masses", "method": {"name": "r²SCAN without spin–orbit coupling or phonons, as the bare bands' conductivity masses, averaged over each edge's carriers at 300 K", "program": "The DFT code and BoltzTraP2 26.3.1"}, "notes": ["A carrier's mass is the harmonic mean over directions.", "The distance to the next band is the least at one k-point, among the states within 0.1 eV of the edge.", "Coordinates of k are in the reciprocal axes of the conventional cell.", "The remaining notes are on the crystal's structure and ground state.", "The gap of an oxide of Zn, Cd, In or tetravalent Sn in r²SCAN is often half the real one."], "caution": "Some of these results are doubtful; see the notes after them.", "structure": {"cell": {"a": 4.731, "b": 5.744, "c": 5.239}, "sites": [["Sn", "4c", 0, 0.165, 0.25], ["O", "8d", 0.2298, 0.1077, 0.5789]], "relaxed_in": "r²SCAN", "starting_structure": "a calculated one from the Open Quantum Materials Database"}, "values": {"electron_mass_mₑ": 0.21, "electron_masses_by_direction_mₑ": {"along c": 0.21, "along b": 0.21, "along a": 0.22}, "electron_density_of_states_mass_mₑ": 0.21, "effective_density_of_conduction_states_at_300_K_per_cm3": 2.4e+18, "conduction_bottom_at": "Γ", "distance_to_the_next_conduction_band_eV": 4.73, "hole_mass_mₑ": 4.2, "hole_masses_by_direction_mₑ": {"along a": 3.2, "along b": 3.2, "along c": 12}, "hole_density_of_states_mass_mₑ": 9.7, "effective_density_of_valence_states_at_300_K_per_cm3": 7.5e+20, "valence_top_at": "near k = (0.39, 0, 0)", "distance_to_the_next_valence_band_eV": 0.0}, "measured": ["Measured on SnO2 (rutile, P42/mnm): electron mass 0.24 m_e.", "Measured on SnO2 (P42/mnm): electron mass 0.23 m_e (along c).", "Measured on SnO2 (P42/mnm): electron mass 0.299 m_e (in the basal plane, submillimetre cyclotron resonance).", "Measured on SnO2 (P42/mnm): electron mass 0.3 m_e (density-of-states).", "Measured on SnO2 (P42/mnm): electron mass 0.3 m_e (single crystal, in the basal plane).", "Measured on SnO2 (rutile, P42/mnm): electron mass 0.234 m_e (single crystal, 7e+15 carriers per cm³, along c)."], "ground_state": {"method": "r²SCAN", "program": "dft", "energy_above_hull_meV_per_atom": 17, "magnetic_order": "none"}, "notes_on_the_results": {"notes": ["HSE06 puts the valence top at Γ, so the holes' masses may differ from these.", "The remaining notes are on the crystal's structure and ground state.", "The crystal lies 17 meV per atom above another structure of this formula, one from the Materials Project in space group P4_2/mnm."], "on_the_method": {"known_error": "We have no test on bands as narrow as its holes', whose masses depend strongly on the functional, and whose real carriers often hop as small polarons, while in our tests the electrons' masses of 12 semiconductors were 8% off HSE06's."}}, "run_times": {"this_property": ["r²SCAN single point with band energies, 2 runs (12 atoms, 72 k-points): 3 s (bands at 1 k-point) and 6 s (bands at 75 k-points) on 4 vCPUs (AMD EPYC).", "r²SCAN single point with band energies, 5 runs (12 atoms, 72 k-points): from 5 s (bands at 238 k-points) to 9 s (bands at 320 k-points) on 16 vCPUs (AMD EPYC), summing to 34 s.", "BoltzTraP2, band interpolation and Boltzmann transport (12 atoms, 5 bands, 801 irreducible k-points): 39 s on 4 vCPUs (AMD EPYC).", "Together these used 12 vCPU-minutes."]}}